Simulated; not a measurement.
{"formula": "HfSi0.5Ge1.5", "space_group": "Cmcm", "property": "random alloy", "of": {"alloy": "Hf(Si1-xGex)2", "x": 0.75}, "method": {"name": "r²SCAN on a special quasirandom cell of 60 atoms, at 0 K and without the entropy of mixing", "program": "The DFT code, and icet 4.0 for the arrangement", "known_error": "We have no test on such alloys, and in our tests on eight alloys of two metals, the mixing energy missed the measured or fitted one by 17 meV per atom on average, and by 48 in Cu–Au."}, "notes": ["Neither end member was found to have moments, and the cell was calculated without spin.", "Si is spread evenly over 2 kinds of site, though real atoms may prefer one.", "The formation energy is relative to hcp Hf, diamond Ge and diamond Si."], "structure": {"cell": {"a": 3.753, "b": 14.956, "c": 3.719}, "sites": [["Hf", "4c", 0, 0.1064, 0.25], [{"Si": 0.25, "Ge": 0.75}, "4c", 0, 0.4425, 0.25], [{"Si": 0.25, "Ge": 0.75}, "4c", 0, 0.7496, 0.25]], "relaxed_in": "r²SCAN", "starting_structure": "one between the relaxed HfSi2 and HfGe2, both begun in the structure of HfSi2, which is a measured one from the Crystallography Open Database"}, "values": {"mixing_energy_meV_per_atom": 9.7, "interaction_parameter_eV_per_shared_site": 0.078, "formation_energy_eV_per_atom": -0.491, "density_g_per_cm3": 9.59, "volume_Å3_per_atom": 17.4, "volume_above_vegards_law_percent": 0.1}, "ground_state": {"method": "r²SCAN", "program": "dft", "energy_above_hull_meV_per_atom": 35}, "notes_on_the_results": {"notes": ["Among measured and predicted phases the hull is of HfGe2 (Cmcm), HfSi (Pnma) and Ge, and lies 25 meV per atom below the end members in this structure, from which the mixing energy is taken.", "The mixing energy takes the end members on the cell's own k-points, and would be 10.0 meV per atom with them on their usual meshes. In our tests on small cells of metals, the k-points left errors of up to 4 meV per atom in the mixing energy.", "The structure is the supercell's average, in HfSi2's symmetry, and the atoms lie up to 0.07 Å from its sites. A learned potential took the relaxation's first steps, and DFT finished it."]}, "run_times": {"this_property": ["r²SCAN single point, 5 runs (6 atoms): from 6 s (320 k-points, light settings) to 12 s (896 k-points) on 4 vCPUs (AMD EPYC), summing to 42 s.", "r²SCAN relaxation (6 atoms, 384 k-points, 5 steps): 12 s on 4 vCPUs (AMD EPYC).", "r²SCAN relaxation (6 atoms, 896 k-points, 6 steps): 8 s on 16 vCPUs (AMD EPYC).", "r²SCAN single point with band energies (6 atoms, 448 k-points, bands at 369 k-points): 6 s on 16 vCPUs (AMD EPYC).", "r²SCAN single point with density of states (6 atoms, 196 k-points, 1,568-point k-mesh for the density of states): 24 s on 4 vCPUs (Intel Xeon).", "r²SCAN+SOC single point with density of states (6 atoms, 196 k-points, 1,568-point k-mesh for the density of states): 12 s on 16 vCPUs (AMD EPYC).", "The learned potential PET-MAD, first guess at the structure, which DFT may not use (6 atoms): 11 s on 4 vCPUs (AMD EPYC).", "r²SCAN single point, 7 runs (6 atoms): from 9 s (320 k-points, light settings) to 48 s (960 k-points) on 4 vCPUs (AMD EPYC), summing to 2.4 min.", "r²SCAN single point (60 atoms, 96 k-points): 4.8 min on 16 vCPUs (AMD EPYC).", "r²SCAN relaxation (6 atoms, 384 k-points, 5 steps): 17 s on 4 vCPUs (AMD EPYC).", "r²SCAN relaxation, 2 runs: 9 s (6 atoms, 800 k-points, 5 steps) and 3.9 min (60 atoms, 48 k-points, 4 steps) on 16 vCPUs (AMD EPYC).", "r²SCAN single point with band energies (6 atoms, 448 k-points, bands at 330 k-points): 9 s on 16 vCPUs (AMD EPYC).", "The learned potential PET-MAD, relaxations of the shaken end members, with the choice of their supercell (60 atoms): 32 s on 4 vCPUs (AMD EPYC).", "icet and the learned potential PET-MAD, search for a special quasirandom structure, and its relaxation to start DFT from (60 atoms): 38 s on 4 vCPUs (AMD EPYC).", "Together these used 2.9 vCPU-hours.", "Of these, the runs added for a random alloy's supercell (methods run: r²SCAN, a learned potential) used 2.8 vCPU-hours.", "A calculation may also rest on runs that weren't added for it.", "Its runs, timed or not, include those on its pure end members."]}}